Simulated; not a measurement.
{"formula": "BaAg2SnTeS3", "space_group": "P1", "property": "spin–orbit splittings at the band edges", "method": {"name": "r²SCAN with spin–orbit coupling", "program": "dft", "known_error": "In our tests on 11 semiconductors with no atom heavier than tellurium, r²SCAN's split-off energies were typically 5% under the measured ones (in Carrier and Wei, arXiv:cond-mat/0403409), while its gaps are usually too narrow, and its spin splittings have had only one test against measurement (Sakano et al., arXiv:1205.3005)."}, "notes": ["The bands, and so the gap, were made self-consistent with spin–orbit coupling, with no atom moved.", "Coordinates of k are in the reciprocal axes of the conventional cell.", "The remaining notes are on the crystal's structure and ground state.", "r²SCAN+rVV10 puts Cu's and Ag's filled d levels too high, so such a compound's gap is typically 0.6 to 1.1 eV too narrow, and can close."], "structure": {"cell": {"a": 6.389, "b": 6.461, "c": 6.669, "alpha": 112.55, "beta": 114.4, "gamma": 99.25}, "sites": [["Ag", "1a", 0, 0, 0], ["Ag", "1a", 0.3959, 0.3337, 0.018], ["Ba", "1a", 0.2113, 0.6538, 0.5408], ["Sn", "1a", 0.661, 0.1116, 0.4729], ["Te", "1a", 0.0372, 0.5102, 0.9189], ["S", "1a", 0.2908, 0.143, 0.4709], ["S", "1a", 0.6545, 0.1035, 0.1055], ["S", "1a", 0.7195, 0.7677, 0.5132]], "relaxed_in": "r²SCAN+rVV10", "starting_structure": "a calculated one from the Open Quantum Materials Database"}, "values": {"r²SCAN_gap_without_the_coupling_eV": 0.83, "r²SCAN_gap_with_the_coupling_eV": 0.82, "valence_top_at": "zone-boundary point k = (0.5, 0.5, −0.5)", "conduction_bottom_at": "near k = (0.01, 0.01, −0.01)", "valence_spin_splitting_meV": 0, "valence_spin_splitting_coefficient_α_eV_Å": 0.09, "conduction_spin_splitting_meV": 6, "conduction_spin_splitting_coefficient_α_eV_Å": 0.23}, "ground_state": {"method": "r²SCAN+rVV10", "program": "dft", "energy_above_hull_meV_per_atom": 56, "magnetic_order": "none"}, "notes_on_the_results": {"notes": ["Without the coupling, neither edge is a threefold level that lies clear of the other bands, so no split-off energy is given.", "Spins at the valence edge: the band's two branches lie within 1 meV of each other. Near the zone-boundary point k = (0.5, 0.5, −0.5) they part by 2αk, with a linear coefficient α of 0.09 eV Å roughly along [3 −1 −3], under 0.05 roughly along [0 1 0], and next to nothing at right angles to both. The spins mix Rashba's pattern with a radial one. Their component along any one axis makes up at most 89% of their squared length, with each direction of k weighted by its splitting squared. Rashba's pattern makes up 56% of the spins' squared length, with the same weights.", "Spins at the conduction edge: the band's two branches lie 5.8 meV apart. The edge lies 0.016 Å⁻¹ from Γ, where time reversal makes them meet, and under 1 meV lower than the band there. Near Γ they part by 2αk, with a linear coefficient α of 0.23 eV Å roughly across [1 2 2] and next to nothing along it. The spins circle round the point at right angles to k, in Rashba's pattern. Their component along any one axis makes up at most 57% of their squared length, with each direction of k weighted by its splitting squared. Rashba's pattern makes up 97% of the spins' squared length, with the same weights."]}, "run_times": {"this_property": ["r²SCAN single point, 2 runs (8 atoms): 11 s (4×4×4 k-mesh) and 28 s (180 k-points) on 4 vCPUs (AMD EPYC).", "r²SCAN single point with band energies (8 atoms, 5×5×5 k-mesh, bands at 322 k-points): 27 s on 16 vCPUs (AMD EPYC).", "r²SCAN single point with band energies, 2 runs (8 atoms, 5×5×5 k-mesh): 20 s (bands at 15 k-points) and 21 s (bands at 30 k-points) on 4 vCPUs (AMD EPYC).", "r²SCAN+SOC single point with band energies (8 atoms, 80 k-points, with a search for the band edges over many further k-points): 54 s on 16 vCPUs (AMD EPYC).", "Together these used 27 vCPU-minutes."]}}